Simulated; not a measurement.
{"formula": "Ba2Pd4Ga3Sn", "space_group": "P-4m2", "property": "plasma frequency and Fermi velocity", "method": {"name": "r²SCAN", "program": "Our DFT code and BoltzTraP2 26.3.1", "known_error": "In our tests on 28 metals, its plasma frequencies missed the measured ones by 13% in the median and were mostly too high, most of all in the magnets Fe and FeSn, at 1.7 and 2.6 times the measured."}, "notes": ["BoltzTraP2 interpolated the bands from 600 irreducible k-points. The sums over the Fermi surface are at 300 K, without spin–orbit coupling. The plasma frequency is Drude's, unscreened. All electrons are taken to have one mean free path λ, which isn't calculated. Correlations that make electrons heavier are left out."], "values": {"plasma_frequency_eV": 4.25, "rms_fermi_velocity_1e5_m_per_s": 5.43, "resistivity_times_mean_free_path_1e-16_ohm_m2": 15.7, "lowest_plasma_frequency_eV": 2.69, "highest_plasma_frequency_eV": 4.85, "resistivity_times_mean_free_path_along_best_axis_1e-16_ohm_m2": 12.0, "resistivity_times_mean_free_path_along_worst_axis_1e-16_ohm_m2": 41.4}, "structure": {"cell": {"a": 4.584, "c": 10.485}, "sites": [["Ba", "2g", 0, 0.5, 0.2402], ["Pd", "1a", 0, 0, 0], ["Pd", "1b", 0.5, 0.5, 0], ["Pd", "2g", 0, 0.5, 0.6354], ["Ga", "1c", 0.5, 0.5, 0.5], ["Ga", "2g", 0, 0.5, 0.8883], ["Sn", "1d", 0, 0, 0.5]], "relaxed_in": "r²SCAN", "starting_structure": "a calculated one from the Alexandria database"}, "ground_state": {"method": "r²SCAN", "program": "our DFT code", "energy_above_hull_meV_per_atom": 61, "magnetic_order": "none"}, "repeats": [{"of": "a sum over the Fermi surface", "report": ["Fermi surface at 300 K, on the structure that our DFT code relaxed, by BoltzTraP2 on VASP's bands in r²SCAN without spin–orbit coupling.", "The plasma frequency is 4.85 eV in the ab plane and 2.68 along c, with a root mean square of 4.25. The root-mean-square velocity is 5.43 × 10⁵ m/s. On its own k-mesh and at 300 K, this sum has 0.52 states per eV and atom at the Fermi level.", "With one mean free path for all electrons, the resistivity times that path is 12.0 × 10⁻¹⁶ Ω m² in the ab plane and 41.5 along c, with a harmonic mean of 15.7.", "Each run chooses its own uniform k-mesh, which here has 7,056 points, so part of any difference from another run may be the mesh's."], "run_times": {"this_calculation": ["BoltzTraP2, band interpolation and Boltzmann transport, 4 runs (10 atoms, 8 bands): from 4 s (42 irreducible k-points) to 7 s (600 irreducible k-points) on 4 vCPUs (AMD EPYC), summing to 21 s."]}}], "notes_on_the_results": {"notes": ["The plasma frequency is 4.85 eV in the ab plane and 2.69 along c, with a root mean square of 4.25. On their own k-mesh, these sums have 0.52 states per eV and atom at the Fermi level.", "The resistivity times λ is 12.0 × 10⁻¹⁶ Ω m² in the ab plane and 41.4 along c, with a harmonic mean of 15.7."]}, "run_times": {"this_property": ["Our DFT code, r²SCAN single point with band energies (10 atoms, 196 k-points, bands at 42 k-points): 32 s on 4 vCPUs (AMD EPYC).", "Our DFT code, r²SCAN single point with band energies, 6 runs (10 atoms, 196 k-points): from 11 s (bands at 105 k-points) to 39 s (bands at 320 k-points) on 16 vCPUs (AMD EPYC), summing to 2.8 min.", "BoltzTraP2, band interpolation and Boltzmann transport, 4 runs (10 atoms, 8 bands): from 5 s (42 irreducible k-points) to 9 s (600 irreducible k-points) on 4 vCPUs (AMD EPYC), summing to 30 s.", "Together these used 49 vCPU-minutes."]}}